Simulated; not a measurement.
{"formula": "Sr3(PO4)2", "space_group": "R-3m", "property": "the elastic constants, and the bulk, shear and Young's moduli", "method": {"name": "small strains, starting from the crystal as relaxed in rev-vdW-DF2", "program": "VASP 6.6.1", "run_in": "rev-vdW-DF2", "as_run": ["VASP strained the relaxed crystal, in rev-vdW-DF2."], "in_general": "The cell is strained slightly along each independent direction, its atoms are relaxed, and the elastic constants are read from the stresses, in the ground state's own method and magnetic order. The moduli are Hill's means for a dense polycrystal at 0 K. They say how a perfect crystal gives at first, and nothing of when it yields or breaks. Our DFT code, VASP or ABINIT gives the forces and stresses, and our own scripts fit the constants to them. Outside our DFT code they also relax the atoms, and they correct VASP's stress for its cutoff."}, "notes": ["VASP strained the relaxed crystal, in rev-vdW-DF2."], "structure": {"cell": {"a": 5.395, "c": 19.834}, "sites": [["Sr", "3a", 0, 0, 0], ["Sr", "6c", 0, 0, 0.2065], ["P", "6c", 0, 0, 0.4068], ["O", "6c", 0, 0, 0.329], ["O", "18h", 0.157, 0.843, 0.5666]], "relaxed_in": "rev-vdW-DF2", "starting_structure": "a measured one from the Crystallography Open Database"}, "values": {"bulk_modulus_in_GPa": 94, "shear_modulus_in_GPa": 49, "Young's_modulus_in_GPa": 125}, "notes_on_the_results": {"notes": ["Elastic constants in GPa (atoms relaxed under strains of about 1%, x along a and y in the plane of a and b): C₁₁ = 155, C₁₂ = 62.3, C₁₃ = 53.8, C₃₃ = 199, C₄₄ = 46.4, C₁₄ = −10.0.", "A polycrystal, by Hill's mean: bulk modulus 93.9 GPa, shear modulus 48.8 GPa, Young's modulus 125 GPa, Poisson's ratio 0.28."]}, "run_times": {"this_calculation": ["The learned potential PET-OMat, finite-difference Hessian to precondition DFT's relaxation, 5 runs (13 atoms): 10 to 13 s each on 4 vCPUs (AMD EPYC), summing to 58 s.", "VASP, rev-vdW-DF2 relaxation in a fixed cell for the elastic constants, 5 runs (13 atoms, 128 k-points): from 1.9 min (2 steps) to 6.6 min (4 steps) on 16 vCPUs, summing to 25 min.", "Together these used 6.7 vCPU-hours."]}}